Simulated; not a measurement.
{"formula": "Cu2BeSiTe4", "space_group": "I-42m", "property": "dielectric response", "method": {"name": "r²SCAN perturbation theory for the field, and r²SCAN+rVV10 finite displacements for the vibrations, at 0 K", "program": "dft"}, "notes": ["In our tests on crystals that have gaps under 1.5 eV and no Pb or Bi, the electronic permittivity was up to 40% off.", "Our six compounds of Cu had electronic permittivities 15 to 38% too high.", "The indices and the reflectance, at normal incidence, hold well below the gap and above the vibrations, and the polarisability is by Clausius and Mossotti's relation. A single permittivity is a mean over directions, and the single index and the reflectance follow from the mean electronic permittivity. The principal indices are listed lowest first, and the birefringence is their spread.", "Tensors have x along a and y in the plane of a and b, and a Born tensor is that of the atom at its site's listed position, with a row for each direction of the field.", "The listed frequencies are harmonic, at Γ and transverse, with each degenerate set given once. Stability away from Γ wasn't calculated.", "The static permittivity is for a cell that keeps its shape, so it leaves out any part from a piezoelectric strain.", "The remaining notes are on the crystal's structure and ground state.", "The ground state's two gaps alone don't show whether spin–orbit coupling has inverted the bands.", "r²SCAN+rVV10 puts Cu's and Ag's filled d levels too high, so such a compound's gap is typically 0.6 to 1.1 eV too narrow, and can close.", "With spin–orbit coupling a gap in r²SCAN+rVV10 is usually too narrow, unless the bands are inverted, so it needn't be nearer the real one than the gap without."], "caution": "Some of these results are doubtful; see the notes after them.", "values": {"static_permittivity": 11.9, "electronic_permittivity": 10.7, "ionic_permittivity": 1.23, "refractive_index": 3.27, "principal_refractive_indices": [3.234, 3.234, 3.349], "birefringence": 0.115, "reflectance_below_the_gap": 0.283, "electronic_polarisability_Å3_per_formula_unit": 36.1, "static_permittivity_tensor": [[12.0, 0, 0], [0, 12.0, 0], [0, 0, 11.9]], "electronic_permittivity_tensor": [[10.5, 0, 0], [0, 10.5, 0], [0, 0, 11.2]], "born_charges_e": [{"site": "Cu", "mean": 0.62, "tensor": [[0.64, 0.19, 0], [-0.19, 0.64, 0], [0, 0, 0.56]]}, {"site": "Be", "mean": 1.64, "tensor": [[1.87, 0, 0], [0, 1.87, 0], [0, 0, 1.2]]}, {"site": "Si", "mean": 2.27, "tensor": [[2.34, 0, 0], [0, 2.34, 0], [0, 0, 2.11]]}, {"site": "Te", "mean": -1.29, "tensor": [[-1.37, -0.72, -0.19], [-0.72, -1.37, -0.19], [0.04, 0.04, -1.11]]}], "infrared_active_frequencies_cm-1": [67, 92, 109, 169, 172, 187, 317, 319, 392, 468], "permittivity_that_each_adds": [0.02, 0.01, 0.0, 0.06, 0.01, 0.04, 0.05, 0.66, 0.27, 0.11], "other_optical_frequencies_cm-1": [78, 135, 148, 156, 202], "highest_polar_longitudinal_frequency_cm-1": 475}, "structure": {"cell": {"a": 5.786, "c": 11.838}, "sites": [["Cu", "4d", 0, 0.5, 0.25], ["Be", "2a", 0, 0, 0], ["Si", "2b", 0, 0, 0.5], ["Te", "8i", 0.244, 0.244, 0.1245]], "relaxed_in": "r²SCAN+rVV10", "starting_structure": "a calculated one, made by putting other elements into a structure from the Materials Project or the Crystallography Open Database and relaxing it with the learned potential PET-OMat"}, "ground_state": {"method": "r²SCAN+rVV10", "program": "dft", "energy_above_hull_meV_per_atom": 33, "magnetic_order": "none"}, "notes_on_the_results": {"notes": ["The least direct gap is only 0.54 eV in r²SCAN, whose gaps are usually too narrow, so the electronic permittivity and the figures that follow from it may be too large. In our tests r²SCAN's ε∞ was 7% above measurement in GaAs, but 29% in Cu₂O, whose band edge has d states.", "Of the 1.23 that the ions add to the mean permittivity, 0.66 comes from the vibration at 319 cm⁻¹ (kinetic energy 82% Si and 12% Te), 0.27 from that at 392 cm⁻¹ (91% Be) and 0.11 from that at 468 cm⁻¹ (83% Be and 13% Si). The polar vibrations' mean frequency, weighted by what each adds and taken over inverse squares, is 307 cm⁻¹. That leaves out those under 169 cm⁻¹, which together add only 0.03.", "The lowest optical vibration's kinetic energy is 72% Te and 21% Cu, and the highest one's 83% Be and 13% Si.", "Spin–orbit coupling more than halves the gap in r²SCAN+rVV10, so these values, which leave it out, may be far off."], "on_the_method": {"known_error": "In our tests against measurements, in r²SCAN, electronic permittivities over 5, in transition metals' compounds, were typically 16% too high (12 crystals), and static ones under 20 in those compounds were 13% off (10, mostly measured at room temperature)."}}, "run_times": {"this_property": ["r²SCAN+rVV10 finite-difference Γ-point phonons with their ground state (8 atoms, 200 k-points): 5.7 min on 4 vCPUs (Intel Xeon Platinum 8488C).", "r²SCAN DFPT permittivity and Born charges with their ground state (8 atoms, 200 k-points, further k-points of its own for the field's response): 3.0 min on 4 vCPUs (Intel Xeon 6975P-C).", "Together these used 35 vCPU-minutes."]}}